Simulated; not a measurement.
{"material": "amorphous Si₉₁Ti₉ oxide", "nominal_atomic_percent": {"O": 66.67, "Si": 30.33, "Ti": 3.0}, "how_its_cells_were_made": "The learned potential PET-MAD-S 1.6 cooled 6 melts of about 99 atoms (starting temperature 4100 to 4400 K) at 91 to 98 K/ps, with its pressure corrected to DFT's, to 45% of their starting temperature, and then to 300 K in a few ps. VASP, in r²SCAN+rVV10 without spin, then relaxed each glass's atoms and volume at 0 K. Springs kept the hot anions from pairing. So fast a quench leaves more disorder than a real glass has, and the composition may really crystallise or unmix.", "cell": "Number 3 of 6. One cell's values scatter about the glass's.", "atoms_in_the_cell": {"O": 66, "Si": 30, "Ti": 3}, "structure": {"method": "A learned potential's quench, last relaxed in r²SCAN+rVV10 by our DFT code.", "cubic_cell_side_angstrom": 11.271, "positions_angstrom": {"O": [[6.08, 11.08, 6.44], [7.6, 3.35, 5.44], [10.49, 9.2, 1.27], [10.39, 7.68, 10.35], [1.5, 3.24, 5.36], [6.16, 3.48, 0.55], [8.64, 5.88, 9.32], [1.08, 1.66, 3.4], [9.0, 6.44, 0.8], [10.73, 0.51, 1.74], [2.21, 6.4, 11.21], [6.98, 5.48, 1.86], [11.11, 4.17, 7.8], [8.25, 5.8, 6.45], [8.7, 8.64, 8.29], [8.71, 9.66, 10.69], [0.35, 3.0, 1.25], [2.2, 8.47, 1.49], [8.93, 5.36, 3.44], [1.48, 5.62, 6.28], [9.84, 8.48, 5.83], [4.71, 0.38, 8.68], [7.61, 3.85, 8.09], [5.78, 2.26, 7.13], [4.46, 1.63, 1.3], [9.73, 10.1, 3.61], [1.93, 10.7, 8.24], [4.62, 7.63, 8.88], [4.17, 10.84, 11.05], [3.5, 10.56, 2.36], [9.14, 3.88, 1.21], [6.51, 10.11, 9.44], [6.89, 7.78, 10.2], [10.76, 5.08, 10.84], [0.15, 8.92, 7.96], [2.72, 8.72, 4.21], [6.02, 5.26, 4.47], [4.46, 7.04, 3.56], [9.73, 10.93, 6.14], [4.55, 4.88, 2.15], [1.98, 0.88, 0.97], [8.33, 1.55, 7.07], [10.43, 6.64, 7.38], [1.18, 6.25, 8.82], [4.32, 8.07, 0.06], [6.23, 6.05, 7.88], [10.37, 2.6, 10.3], [5.14, 9.28, 4.79], [3.43, 3.89, 7.0], [1.97, 2.0, 8.26], [1.21, 0.69, 5.93], [3.6, 0.8, 6.53], [10.41, 2.04, 5.31], [3.37, 4.84, 4.52], [1.66, 3.87, 9.85], [4.19, 7.28, 6.22], [4.34, 2.68, 10.09], [7.68, 9.65, 5.0], [6.31, 8.51, 7.0], [10.74, 1.38, 7.89], [3.55, 5.19, 9.27], [5.45, 5.82, 10.98], [11.26, 10.19, 10.19], [0.96, 10.11, 3.05], [2.08, 8.75, 10.02], [6.27, 1.07, 10.74]], "Si": [[7.31, 2.77, 6.93], [5.72, 4.95, 1.03], [5.07, 0.8, 7.17], [2.49, 4.42, 5.8], [6.32, 9.63, 5.82], [5.43, 11.15, 10.02], [2.39, 9.44, 2.79], [0.73, 1.91, 4.95], [2.69, 7.96, 0.04], [10.46, 3.61, 0.29], [10.23, 9.2, 10.96], [10.77, 10.3, 2.41], [4.09, 8.06, 4.75], [2.08, 5.48, 9.9], [10.07, 8.22, 7.42], [0.42, 5.68, 7.51], [0.74, 1.53, 1.82], [7.75, 5.46, 7.99], [5.31, 2.24, 0.05], [9.27, 9.8, 5.11], [7.72, 9.04, 9.57], [4.61, 5.44, 3.68], [5.3, 7.32, 7.45], [9.65, 6.26, 10.59], [3.51, 0.32, 1.1], [2.15, 0.69, 7.25], [8.57, 5.28, 1.86], [1.07, 9.62, 9.09], [5.34, 7.3, 10.33], [9.81, 1.19, 6.58]], "Ti": [[3.32, 3.45, 8.8], [7.77, 5.04, 4.87], [0.2, 2.74, 8.84]]}}, "density": {"method": "The volume that VASP's r²SCAN+rVV10 gave after the learned potential's quench.", "known_error": "It was 4% from the measured density (root mean square) in 45 oxide glasses and dense films.", "g_per_cm3": 2.37}, "thermal_conductivity": {"method": "Calculated by the harmonic theory of Allen and Feldman, in r²SCAN+rVV10 without spin, by our plane-wave PAW DFT code. That relaxed the cell's atoms again at its volume, to 0.003 eV/Å, and found its force constants by perturbation theory, at 500 eV and Γ. They were interpolated to 4×4×4 wavevectors, with the long-ranged forces of the Born charges. A mode's diffusivity sums its couplings to the others by the heat flux, and we gave that sum's delta function a Gaussian's standard deviation of 1.5 meV, which is four spacings of the lower half of the modes. The modes have Bose–Einstein statistics, and the structure is frozen at every temperature. Anharmonicity, the long free paths of sound waves, any electrons' heat and a film's interfaces are left out.", "known_error": "It usually reads low, and it failed its check on films. For about 55 bulk oxide glasses at room temperature, it gave a median 0.8 of the measured value, and 0.65 to 1.1 for eight in ten. About a quarter of those were measured as diffusivities, which we multiplied by our own heat capacities. For 19 oxide and nitride films the median was 0.8 too, but that range was 0.5 to 1.6, and it predicted the changes between one laboratory's films no better than assuming none. In–Zn and In–Ga–Zn oxides read 0.45 to 0.75, and no oxide of Hf or Zr could be checked. Other temperatures are nearly unchecked, and the cold values can be much lower still, as Si₃N₄'s was at 100 K.", "at_300_k_w_per_m_k": 0.927, "along_x_y_and_z_at_300_k_w_per_m_k": [0.935, 0.903, 0.943], "by_temperature_w_per_m_k": {"100 K": 0.452, "150 K": 0.633, "200 K": 0.761, "250 K": 0.855, "300 K": 0.927, "400 K": 1.03, "500 K": 1.09, "600 K": 1.13}}, "dielectric_response": {"method": "Perturbation theory in r²SCAN+rVV10 by our DFT code, on a shifted 2×2×2 mesh, with the ions' part from the harmonic modes at Γ. One soft mode can dominate that part in a cell.", "known_error": "These weren't themselves checked against measurements. In 356 oxide cells both constants were a median 2% above those of a method in VASP, whose static constant erred by about 25% against measured oxides. That one was 1.6 to 1.8 times too high for five of nine films with much La or Zr, and only 0.4 to 0.6 of the four highest measured constants, those of Nb₂O₅, SrTa₂O₆, LaLuO₃ and a bismuth borate.", "electronic_dielectric_constant": 2.33, "static_dielectric_constant": 4.31, "mean_born_charges_e": {"O": -1.66, "Si": 3.3, "Ti": 3.58}}, "run_times": ["r²SCAN+rVV10 relaxation, perturbation theory with a field and Allen–Feldman sums in our DFT code (99 atoms): 439 s on 16 vCPUs (AMD EPYC)."]}